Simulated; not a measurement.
{"formula": "TiRuRhGa", "space_group": "F-43m", "property": "shifts of the vibrations at Γ with pressure", "method": {"name": "harmonic modes at Γ, from force constants by perturbation theory in r²SCAN, in cells with 2% less and more volume, with the shape and atoms relaxed", "program": "The DFT code, with our own scripts for the modes and their slopes", "known_error": "In our only test on a metal, Sb, the slope was nearly twice the measured one, while in 14 insulators without moments, half of 62 measured slopes, all under 10 cm⁻¹ per GPa, were met within 0.4."}, "notes": ["A Grüneisen parameter is −d ln ν/d ln V, and a slope is that times the frequency over the bulk modulus, both at zero pressure and 0 K.", "In our tests on 20 non-magnetic metals in r²SCAN, 1.5 times the k-points along each axis changed the highest line's Grüneisen parameter by 3% or less in 18, and by 10 and 14% in the other two.", "In our tests, two codes' Grüneisen parameters differed by up to 0.15 for lines above 170 cm⁻¹, and mostly by up to 0.4 for those from 90 to 150, and none under 90 was compared.", "The k-points can move a metal's low modes far: in our tests a denser mesh raised one by half in one metal, and made a large imaginary one real in another."], "caution": "Some of these results are doubtful; see the notes after them.", "structure": {"cell": {"a": 6.054}, "sites": [["Ti", "4a", 0, 0, 0], ["Ru", "4c", 0.25, 0.25, 0.25], ["Rh", "4d", 0.75, 0.75, 0.75], ["Ga", "4b", 0.5, 0.5, 0.5]], "relaxed_in": "r²SCAN", "starting_structure": "a calculated one from the Alexandria database"}, "values": {"highest_mode_slope_cm-1_per_GPa": 2.2, "highest_mode_gruneisen_parameter": 2.1, "least_gruneisen_parameter_of_modes_from_50_cm-1": 1.92, "modes": [{"frequency_cm-1": 212, "symmetry": "T2", "allowed_in": "Raman and infrared", "gruneisen_parameter": 2.13, "slope_cm-1_per_GPa": 2.0, "kinetic_energy_and_motion": "Ga 75%, Rh 20%"}, {"frequency_cm-1": 230, "symmetry": "T2", "allowed_in": "Raman and infrared", "gruneisen_parameter": 1.92, "slope_cm-1_per_GPa": 1.9, "kinetic_energy_and_motion": "Ru 51%, Rh 45%"}, {"frequency_cm-1": 246, "symmetry": "T2", "allowed_in": "Raman and infrared", "gruneisen_parameter": 2.1, "slope_cm-1_per_GPa": 2.2, "kinetic_energy_and_motion": "Ti 83%"}], "bulk_modulus_GPa": 229}, "ground_state": {"method": "r²SCAN", "program": "dft", "energy_above_hull_meV_per_atom": 0, "magnetic_order": "none"}, "notes_on_the_results": {"notes": ["If it's really a metal, free electrons largely hide the infrared lines.", "A separate calculation of its harmonic spectrum, by frozen waves, found no imaginary mode at its own wavevectors."]}, "run_times": {"this_property": ["r²SCAN relaxation in a fixed cell, 3 runs (4 atoms, 16×16×16 k-mesh, 1 step): 21 s each on 4 vCPUs (Intel Xeon), summing to 63 s.", "r²SCAN DFPT Γ-point phonons with their ground state, 3 runs (4 atoms, 15×15×15 k-mesh): 72 s to 3.9 min each on 16 vCPUs, summing to 8.6 min.", "Together these used 2.4 vCPU-hours."]}}